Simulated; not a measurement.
{"material": "amorphous SiO₂/largely crystalline HfO₂ with an oxide layer of 75% Mg and 25% Ca", "family": "dipole layers between amorphous silica and largely crystalline hafnia", "design": {"dopant": "Mg", "codopant": "Ca", "share": 25}, "added_cations_1e14_per_cm2": {"Ca": 1.81, "Mg": 5.44}, "method": "Learned potentials made this structure. NEP89 quenched the two films, and PET-MAD relaxed them, and then, with every mass set to 25 u, melted the middle of the stack at 5000 K, held it at 3200 K for 4.5 ps, cooled it to 1400 K in 9 ps and then to 100 K, and relaxed it. r²SCAN at 500 eV (PAW, Γ point, dipole correction) then relaxed it for up to 12 steps, towards 0.12 eV/Å. Atoms tagged 0 stayed where the potentials put them, and those tagged 2 moved as one body. The undoped stacks' and crystalline oxides' values were calculated beforehand in the DFT code, with the same PAW files. A threshold shift is the vacuum step of a blank, which is the same stack with a layer of HfO₂, less this stack's.", "check_against_measurements": "This method missed its check: for six elements, differences between mean shifts were 0.32 V off, where 0.25 was allowed and predicting no change gives 0.44. That supports a large change's direction, and not its size. The other quantities are unchecked. No measured shift was compared for Ca.", "limits": "There is no silicon channel, gate metal or fixed charge, and the layer was put at the interface by hand. The potentials have no explicit long-range electrostatics. PET-MAD's energies favour large dipoles more than r²SCAN's do, so it probably exaggerates differences between layers. The slab's free faces can set its gap. The melt's height is fixed by an assumed volume for each oxide, which the added thickness mostly repeats.", "note": "This is one small glass. Its step scatters from glass to glass by 0.6 to 1.2 V, depending on the layer, so only the mean of many is a prediction. A state's shares are as the DFT code divides it among the atoms, and another division would give other shares.", "zero_of_the_shifts": "The blank only adds HfO₂ to HfO₂, which should shift nothing, yet its vacuum step lies 0.26 ± 0.05 V from that of the stack with no layer, for an unknown cause. So the zero of these shifts is unsure by about that much, and those from the blank were mostly more negative than the measured ones.", "threshold_shift_of_all_cells_V": {"mean": -0.391, "standard_error": 0.074, "cells": 128, "mean_from_the_stack_with_no_layer": -0.126}, "r2SCAN": {"vacuum_step_hafnia_less_silica_eV": -2.055, "slab_gap_eV": 3.711, "highest_filled_state_shares": {"O": 0.95, "Si": 0.03, "Hf": 0.01, "Mg": 0.01, "Ca": 0.0}, "lowest_empty_state_shares": {"O": 0.4, "Si": 0.0, "Hf": 0.6, "Mg": 0.0, "Ca": 0.0}, "threshold_shift_V": 1.307, "largest_force_left_eV_per_angstrom": 0.088, "dopants": {"Ca": {"effective_coordination_number": 4.57, "oxygen_bond_angstrom": 2.409, "share_of_its_oxygens_on_Si": 0.4, "share_of_its_oxygens_on_Hf": 0.7}, "Mg": {"effective_coordination_number": 3.98, "oxygen_bond_angstrom": 2.002, "share_of_its_oxygens_on_Si": 0.62, "share_of_its_oxygens_on_Hf": 0.52}}, "Si_O_Si_bridges": 41, "oxygens_on_one_Si": 14, "O_O_bonds": 0}, "structure_from_the_learned_potentials": {"cell_angstrom": [10.5, 10.5, 28.0], "elements": "O Si Si O Si Si O O O O O O O O Si Si O Si O O Si O Si O O O O O O O O O Si Si Si Si O Si O O O O O O O O O Si Si Si O O Si O Si Si Si O O Si O Si O O O O O O O O Si O O O O Hf O Hf Hf O O Hf O O Hf O O O O O O O O O Hf O O O O Hf Hf O Hf Hf Hf O O Hf O Hf O O Hf Hf Hf O Hf O Hf Hf O Hf O O O O O O O O O O O O Hf O O Hf O O Hf Hf O O Mg O Mg Mg O O O Mg Mg O Mg O Ca O O Ca", "tags": "0011110101001001111010101000011110000011100111111000010001011110000010012121122121112112222211121212122112222122222112121111111221211112222112121111111111111111", "positions_angstrom": [[3.792, 8.636, 7.622], [7.759, 6.128, 5.889], [9.142, 1.137, 9.316], [3.853, 7.509, 15.258], [10.469, 8.799, 8.862], [1.971, 9.506, 11.124], [2.529, 9.743, 5.692], [4.323, 5.046, 9.837], [0.84, 8.974, 7.496], [9.716, 7.386, 8.852], [9.82, 1.981, 8.024], [0.315, 0.647, 6.004], [0.965, 8.661, 10.137], [5.934, 2.507, 5.598], [5.158, 8.145, 8.363], [5.487, 0.138, 13.064], [7.59, 1.224, 9.934], [3.129, 1.152, 9.079], [6.447, 10.016, 14.265], [5.305, 6.587, 7.98], [9.106, 7.074, 13.832], [7.894, 6.068, 7.5], [5.111, 4.076, 10.893], [7.062, 10.428, 5.552], [10.037, 1.668, 10.574], [6.581, 5.103, 5.44], [7.075, 1.338, 7.75], [5.059, 8.904, 5.315], [7.426, 7.683, 5.48], [4.957, 8.266, 9.946], [2.631, 8.516, 12.142], [5.761, 2.894, 10.0], [0.172, 1.389, 12.023], [0.003, 4.905, 6.027], [1.467, 10.311, 6.777], [2.9, 5.617, 5.822], [6.392, 8.9, 7.62], [5.436, 4.038, 5.906], [4.033, 0.056, 13.87], [6.182, 4.686, 11.904], [1.587, 4.735, 11.061], [0.161, 3.307, 5.874], [8.515, 2.015, 5.701], [7.186, 7.622, 11.132], [1.229, 9.342, 15.046], [1.017, 10.497, 12.035], [2.64, 2.522, 9.826], [10.336, 8.592, 15.303], [6.184, 1.659, 9.068], [7.073, 1.446, 6.132], [10.377, 5.223, 7.626], [4.625, 1.343, 8.33], [3.629, 8.592, 5.986], [8.972, 5.24, 9.938], [6.535, 8.962, 5.981], [9.963, 1.967, 6.404], [4.356, 5.309, 8.245], [1.463, 2.432, 12.298], [9.2, 5.596, 5.306], [2.319, 3.353, 11.202], [2.954, 10.458, 10.183], [5.771, 8.26, 11.391], [9.475, 10.066, 9.021], [1.372, 5.433, 5.354], [4.016, 4.548, 5.234], [2.956, 5.472, 7.447], [5.168, 4.098, 7.521], [2.117, 0.875, 7.851], [9.717, 1.404, 13.296], [3.246, 7.139, 5.414], [9.157, 5.873, 8.479], [5.693, 9.901, 11.67], [4.358, 7.5, 22.766], [7.754, 3.885, 19.137], [0.86, 10.314, 22.721], [5.376, 0.556, 15.736], [2.718, 1.749, 18.035], [0.86, 3.694, 21.231], [4.36, 8.946, 21.244], [9.209, 8.736, 14.073], [6.112, 5.109, 20.749], [2.501, 6.095, 18.75], [4.525, 4.95, 14.426], [7.312, 1.591, 15.704], [4.359, 3.693, 21.233], [9.518, 6.374, 12.449], [7.634, 6.531, 14.226], [6.112, 10.359, 20.759], [0.859, 5.059, 22.706], [7.857, 10.313, 22.72], [7.862, 5.06, 22.706], [2.61, 5.108, 20.75], [8.102, 1.065, 18.497], [6.213, 9.429, 17.002], [4.134, 3.104, 17.352], [7.857, 2.256, 22.762], [7.984, 6.313, 18.284], [7.857, 7.5, 22.764], [5.575, 1.52, 17.728], [6.109, 6.355, 22.336], [9.629, 10.085, 18.484], [4.358, 2.254, 22.764], [0.86, 8.947, 21.246], [5.577, 6.576, 14.44], [7.635, 2.679, 17.331], [2.61, 2.579, 20.948], [9.61, 7.833, 20.954], [7.859, 8.946, 21.244], [9.608, 10.359, 20.764], [6.162, 5.362, 18.574], [6.109, 7.832, 20.953], [2.609, 10.36, 20.761], [9.609, 6.354, 22.336], [9.608, 1.112, 22.345], [2.609, 6.355, 22.336], [0.748, 3.788, 19.117], [9.57, 5.112, 18.665], [0.859, 2.256, 22.76], [0.898, 2.71, 17.397], [6.109, 1.108, 22.342], [4.577, 6.639, 18.676], [2.617, 10.145, 18.415], [4.389, 2.303, 15.446], [4.441, 9.48, 19.086], [0.258, 0.857, 17.444], [2.802, 4.759, 17.269], [7.868, 9.058, 19.057], [9.608, 2.58, 20.95], [4.363, 10.312, 22.718], [3.712, 10.071, 16.629], [4.36, 5.059, 22.706], [6.057, 6.858, 16.51], [9.464, 3.619, 17.145], [6.095, 4.028, 17.048], [4.5, 8.088, 17.108], [9.61, 5.108, 20.748], [6.108, 2.58, 20.949], [7.858, 3.695, 21.231], [2.61, 7.834, 20.954], [4.566, 3.921, 19.144], [6.341, 10.457, 18.74], [2.609, 1.11, 22.343], [9.501, 8.88, 16.738], [0.859, 7.5, 22.765], [7.755, 5.848, 11.442], [0.865, 9.369, 19.155], [3.018, 8.76, 13.977], [5.048, 3.26, 13.646], [5.136, 7.598, 12.767], [10.348, 6.907, 15.023], [3.875, 3.478, 11.879], [7.692, 7.907, 17.143], [7.951, 0.953, 13.943], [0.561, 6.374, 18.514], [0.151, 5.928, 10.939], [6.053, 1.663, 13.093], [2.339, 5.187, 15.083], [2.612, 7.979, 17.879], [1.561, 3.042, 15.595], [1.87, 1.105, 14.454]]}, "structure_after_r2SCAN": {"cell_angstrom": [10.5, 10.5, 28.0], "elements": "O Si Si O Si Si O O O O O O O O Si Si O Si O O Si O Si O O O O O O O O O Si Si Si Si O Si O O O O O O O O O Si Si Si O O Si O Si Si Si O O Si O Si O O O O O O O O Si O O O O Hf O Hf Hf O O Hf O O Hf O O O O O O O O O Hf O O O O Hf Hf O Hf Hf Hf O O Hf O Hf O O Hf Hf Hf O Hf O Hf Hf O Hf O O O O O O O O O O O O Hf O O Hf O O Hf Hf O O Mg O Mg Mg O O O Mg Mg O Mg O Ca O O Ca", "tags": "0011110101001001111010101000011110000011100111111000010001011110000010012121122121112112222211121212122112222122222112121111111221211112222112121111111111111111", "positions_angstrom": [[3.792, 8.636, 7.622], [7.759, 6.128, 5.889], [9.196, 1.168, 9.34], [4.117, 8.016, 15.061], [10.516, 8.787, 8.881], [2.004, 9.491, 11.058], [2.529, 9.743, 5.692], [4.324, 5.102, 9.829], [0.84, 8.974, 7.496], [9.737, 7.384, 8.861], [9.82, 1.981, 8.024], [0.315, 0.647, 6.004], [1.083, 8.522, 10.088], [5.934, 2.507, 5.598], [5.158, 8.145, 8.363], [5.687, 0.464, 12.746], [7.636, 1.26, 9.921], [3.142, 1.173, 9.055], [6.682, 10.426, 13.964], [5.305, 6.587, 7.98], [9.333, 7.381, 13.637], [7.894, 6.068, 7.5], [5.192, 4.144, 10.807], [7.062, 10.428, 5.552], [10.073, 1.816, 10.549], [6.581, 5.103, 5.44], [7.075, 1.338, 7.75], [5.059, 8.904, 5.315], [7.426, 7.683, 5.48], [5.006, 8.325, 9.936], [2.693, 8.571, 12.132], [5.822, 2.956, 9.931], [0.304, 1.438, 11.931], [0.003, 4.905, 6.027], [1.467, 10.311, 6.777], [2.9, 5.617, 5.822], [6.392, 8.9, 7.62], [5.436, 4.038, 5.906], [4.24, 0.424, 13.531], [6.253, 4.824, 11.799], [1.661, 4.799, 11.051], [0.161, 3.307, 5.874], [8.515, 2.015, 5.701], [7.374, 7.8, 10.958], [1.444, 9.803, 14.748], [0.943, 10.468, 11.816], [2.714, 2.591, 9.748], [10.55, 9.06, 14.962], [6.202, 1.66, 9.06], [7.073, 1.446, 6.132], [10.377, 5.223, 7.626], [4.625, 1.343, 8.33], [3.629, 8.592, 5.986], [9.016, 5.253, 9.941], [6.535, 8.962, 5.981], [9.963, 1.967, 6.404], [4.356, 5.309, 8.245], [1.656, 2.397, 12.169], [9.2, 5.596, 5.306], [2.421, 3.423, 11.123], [2.979, 10.48, 10.156], [5.989, 8.493, 11.237], [9.589, 10.088, 9.141], [1.372, 5.433, 5.354], [4.016, 4.548, 5.234], [2.956, 5.472, 7.447], [5.168, 4.098, 7.521], [2.117, 0.875, 7.851], [9.927, 1.597, 13.238], [3.246, 7.139, 5.414], [9.157, 5.873, 8.479], [5.907, 10.161, 11.385], [4.641, 8.264, 22.305], [8.006, 4.59, 18.66], [1.143, 11.078, 22.26], [5.618, 1.155, 15.322], [2.983, 2.484, 17.562], [1.143, 4.458, 20.77], [4.643, 9.71, 20.783], [9.407, 9.048, 13.746], [6.395, 5.873, 20.289], [2.714, 6.766, 18.303], [4.723, 5.4, 14.297], [7.484, 2.272, 15.262], [4.642, 4.457, 20.773], [9.736, 6.586, 12.311], [7.863, 6.823, 14.051], [6.395, 11.123, 20.299], [1.142, 5.824, 22.246], [8.14, 11.078, 22.26], [8.145, 5.825, 22.246], [2.893, 5.872, 20.29], [8.389, 1.802, 17.986], [6.452, 10.121, 16.628], [4.405, 3.848, 16.845], [8.14, 3.02, 22.301], [8.255, 7.057, 17.978], [8.14, 8.265, 22.304], [5.818, 2.244, 17.283], [6.392, 7.12, 21.876], [9.913, 10.83, 17.996], [4.641, 3.018, 22.304], [1.143, 9.712, 20.786], [5.812, 6.998, 14.33], [7.912, 3.414, 16.839], [2.893, 3.343, 20.488], [9.893, 8.597, 20.494], [8.142, 9.711, 20.784], [9.891, 11.124, 20.304], [6.422, 6.082, 18.116], [6.392, 8.597, 20.493], [2.892, 11.124, 20.301], [9.892, 7.118, 21.876], [9.891, 1.876, 21.885], [2.892, 7.12, 21.876], [1.041, 4.566, 18.668], [9.839, 5.853, 18.204], [1.142, 3.02, 22.3], [1.174, 3.466, 16.939], [6.392, 1.872, 21.882], [4.78, 7.309, 18.336], [2.876, 10.899, 17.996], [4.504, 2.801, 15.035], [4.718, 10.223, 18.654], [0.555, 1.586, 16.939], [2.978, 5.418, 16.82], [8.151, 9.826, 18.623], [9.892, 3.345, 20.49], [4.646, 11.076, 22.257], [3.911, 10.728, 16.21], [4.644, 5.824, 22.246], [6.343, 7.5, 16.331], [9.734, 4.357, 16.686], [6.366, 4.746, 16.55], [4.741, 8.77, 16.83], [9.893, 5.872, 20.288], [6.391, 3.344, 20.489], [8.141, 4.459, 20.771], [2.893, 8.598, 20.493], [4.837, 4.627, 18.663], [6.622, 11.232, 18.298], [2.892, 1.875, 21.883], [9.723, 9.528, 16.346], [1.142, 8.264, 22.304], [7.884, 6.014, 11.402], [1.127, 10.145, 18.71], [3.184, 9.227, 13.832], [5.279, 3.729, 13.414], [5.394, 7.942, 12.653], [10.595, 7.342, 14.832], [3.965, 3.582, 11.809], [7.946, 8.647, 16.864], [8.094, 1.404, 13.607], [0.789, 7.14, 18.064], [0.284, 6.08, 10.764], [6.193, 2.015, 12.816], [2.471, 5.839, 14.572], [2.856, 8.694, 17.534], [1.781, 3.734, 15.131], [2.24, 1.635, 14.371]]}, "run_times": ["melt and quench of 2 cells with the learned potential PET-MAD, 64 runs (160 atoms): 2,763 to 6,867 s each on 4 vCPUs (AMD EPYC).", "r²SCAN relaxation, 128 runs (160 atoms): 96 to 1,149 s each on 16 vCPUs (AMD EPYC, Intel Xeon).", "HSE06 single point, 4 runs (160 atoms): 396 to 776 s each on 16 vCPUs (AMD EPYC, Intel Xeon)."]}